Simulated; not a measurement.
{"material": "amorphous Ca₀.₇La₀.₃O₁.₁₅ on GaN", "family": "amorphous insulators on GaN and silicon carbide", "design": {"channel": "GaN", "host": "Ca", "guest": "La", "share": 0.3, "nitrogen": 0}, "what": "one cell of amorphous Ca₀.₇La₀.₃O₁.₁₅", "formula": "Ca33La14O54", "method": "Quenched from the melt with the learned potential PET-MAD, which also gave the vibrations, and relaxed with its cell in r²SCAN (our DFT code). The gap with vibrations is from one snapshot, so its difference from the gap at rest is noisy. A gap is at Γ. It passes over one filled level for every 20 anions, and up to as many empty ones that are spread over fewer than ten atoms. The optical permittivity is from r²SCAN in VASP.", "check_against_measurements": {"summary": "Barriers for holes were compared with 18 photoemission values from three groups, mostly of simple oxides on GaN. A change of insulator within one group's values was 0.63 eV off, against 1.03 eV for predicting no change, but among the metal oxides alone it was hardly better than predicting no change. Barriers for electrons failed the same check (1.6 eV off, no better than no change), and oxynitrides, the interface's own dipole and the other properties are unchecked.", "properties": {"barrier for holes": {"bar": "missed, with an error in a change of 0.63 eV, where 0.5 was allowed and predicting no change gives 1.03", "least_change_taken_as_resolved": "0.65 eV"}}, "failed": {"barrier for electrons": "an error in a change of 1.63 eV, against a bar of 0.50 and 1.60 for predicting no change"}}, "known_limit": "Against 12 measured cases on GaN and SiC, ten of this method's conduction edges were within about 0.8 eV, as often high as low. MgO's was about 3 eV too low, and that of an oxide of Al and Ti 1.5 eV too high. So a change in the barrier for electrons between insulators was no better than predicting none.", "caveats": ["By our own rule, a cell is partly crystallised if its cations' strongest Bragg peak is over half a perfect crystal's. Glassy ones have 0.15 to 0.4 of it, and some lie between.", "The hybrid's gaps of these glasses can miss those of real films by about 2 eV either way. Silica's is 9.9 eV against a measured 8.9 (Afanas'ev and Stesmans, 2000), and MgO's barriers on GaN are 2.3 eV for holes and 0.1 for electrons, against a measured 1.2 and 2.8 (Supardan and colleagues, 2019)."], "quench_ps": 14.4, "partly_crystallised": false, "density_g_cm3": 3.754, "optical_permittivity_zz": 3.375, "gap_ev": {"r2scan": 2.908, "hse06": 3.812, "dielectric_dependent_pbe0": 4.91, "dielectric_dependent_pbe0_with_vibrations": 4.554}, "cations": {"Ca": {"anions_around": 5.0, "median_bond_angstrom": 2.331}, "La": {"anions_around": 6.0, "median_bond_angstrom": 2.461}}, "largest_force_left_ev_angstrom": 0.052, "structure_from_learned_potential": {"lattice_angstrom": [[12.209, 0.0, 0.0], [0.0, 12.209, 0.0], [0.0, 0.0, 12.209]], "sites_fractional": [["Ca", 0.9967, 0.8223, 0.6741], ["Ca", 0.3811, 0.5467, 0.2811], ["O", 0.321, 0.3783, 0.4664], ["La", 0.9511, 0.3441, 0.4525], ["Ca", 0.3091, 0.0618, 0.3712], ["O", 0.4959, 0.9938, 0.7558], ["O", 0.9536, 0.7154, 0.8157], ["Ca", 0.9963, 0.3165, 0.8198], ["O", 0.1997, 0.9081, 0.3437], ["O", 0.6815, 0.9957, 0.4901], ["Ca", 0.5234, 0.1811, 0.3044], ["O", 0.7116, 0.8373, 0.2], ["O", 0.7205, 0.6003, 0.3096], ["Ca", 0.9308, 0.0656, 0.0268], ["Ca", 0.4371, 0.6196, 0.984], ["Ca", 0.6709, 0.9604, 0.0613], ["La", 0.705, 0.2672, 0.0093], ["La", 0.4939, 0.1755, 0.8202], ["O", 0.2675, 0.0066, 0.0708], ["O", 0.1333, 0.2331, 0.7129], ["Ca", 0.2148, 0.1802, 0.0861], ["O", 0.6616, 0.2646, 0.3976], ["O", 0.6158, 0.3742, 0.8603], ["O", 0.8674, 0.1916, 0.8896], ["O", 0.905, 0.1271, 0.4269], ["La", 0.2139, 0.6339, 0.7762], ["O", 0.5735, 0.2823, 0.1534], ["O", 0.3947, 0.2988, 0.7105], ["Ca", 0.345, 0.7969, 0.3112], ["O", 0.0985, 0.4406, 0.4027], ["Ca", 0.1852, 0.4635, 0.0192], ["Ca", 0.8681, 0.5661, 0.1817], ["O", 0.6412, 0.1837, 0.6746], ["Ca", 0.1062, 0.7744, 0.4353], ["Ca", 0.4647, 0.4667, 0.7609], ["O", 0.1043, 0.4896, 0.8436], ["O", 0.328, 0.5508, 0.6712], ["La", 0.0221, 0.1118, 0.6045], ["O", 0.3315, 0.7453, 0.8906], ["Ca", 0.3128, 0.8345, 0.0489], ["Ca", 0.8876, 0.8092, 0.172], ["O", 0.2467, 0.6481, 0.3716], ["O", 0.8475, 0.4801, 0.815], ["O", 0.6312, 0.0572, 0.2168], ["Ca", 0.2246, 0.5325, 0.5164], ["La", 0.9712, 0.3284, 0.1344], ["O", 0.841, 0.1922, 0.121], ["O", 0.5564, 0.5209, 0.1009], ["O", 0.6229, 0.1058, 0.9467], ["La", 0.7397, 0.3817, 0.6973], ["Ca", 0.5991, 0.6028, 0.4623], ["La", 0.6759, 0.4084, 0.2611], ["Ca", 0.4916, 0.8392, 0.8555], ["Ca", 0.1177, 0.5637, 0.266], ["O", 0.3687, 0.2195, 0.9682], ["O", 0.9261, 0.9838, 0.1969], ["Ca", 0.4284, 0.3676, 0.076], ["O", 0.1054, 0.2934, 0.9827], ["O", 0.8586, 0.4761, 0.5504], ["Ca", 0.2518, 0.3184, 0.8381], ["O", 0.5914, 0.4771, 0.6142], ["O", 0.8258, 0.6732, 0.0408], ["O", 0.0282, 0.9294, 0.5092], ["O", 0.2716, 0.4374, 0.1834], ["O", 0.3872, 0.6964, 0.1537], ["O", 0.9771, 0.6914, 0.298], ["O", 0.1567, 0.1575, 0.4599], ["Ca", 0.7982, 0.1097, 0.27], ["Ca", 0.9357, 0.5903, 0.6767], ["Ca", 0.2236, 0.3105, 0.3215], ["La", 0.6028, 0.911, 0.3384], ["O", 0.0874, 0.2052, 0.2223], ["O", 0.8888, 0.9839, 0.6826], ["O", 0.8783, 0.4081, 0.2948], ["La", 0.0586, 0.0385, 0.3275], ["O", 0.8648, 0.7372, 0.564], ["O", 0.429, 0.1503, 0.4851], ["O", 0.1069, 0.6731, 0.611], ["O", 0.4944, 0.8944, 0.0331], ["O", 0.4362, 0.9642, 0.2902], ["Ca", 0.8438, 0.9114, 0.5169], ["Ca", 0.7927, 0.7691, 0.8911], ["Ca", 0.6936, 0.5299, 0.9537], ["Ca", 0.959, 0.5735, 0.9354], ["O", 0.5202, 0.7329, 0.3565], ["O", 0.3488, 0.4721, 0.9222], ["O", 0.6037, 0.6899, 0.903], ["O", 0.8141, 0.9445, 0.9457], ["O", 0.5259, 0.4687, 0.3685], ["O", 0.7934, 0.4265, 0.0784], ["Ca", 0.2705, 0.2398, 0.5814], ["Ca", 0.7508, 0.1669, 0.5235], ["O", 0.0327, 0.5189, 0.1038], ["Ca", 0.5342, 0.0457, 0.5902], ["La", 0.4404, 0.0668, 0.0979], ["Ca", 0.8668, 0.6178, 0.4277], ["La", 0.5942, 0.6909, 0.176], ["La", 0.4971, 0.3434, 0.5128], ["La", 0.7691, 0.0704, 0.7964], ["O", 0.8839, 0.2482, 0.6357], ["O", 0.3471, 0.1876, 0.2321]]}, "structure_after_r2scan": {"lattice_angstrom": [[12.291, 0.09, 0.048], [0.09, 12.408, 0.347], [0.048, 0.347, 11.995]], "sites_fractional": [["Ca", 0.998, 0.8196, 0.6739], ["Ca", 0.3829, 0.5494, 0.2657], ["O", 0.3184, 0.3701, 0.4669], ["La", 0.9584, 0.347, 0.4572], ["Ca", 0.3094, 0.056, 0.3833], ["O", 0.492, 0.994, 0.7522], ["O", 0.9465, 0.7148, 0.8176], ["Ca", 0.9985, 0.3171, 0.819], ["O", 0.2014, 0.9075, 0.3484], ["O", 0.6889, 0.0045, 0.4755], ["Ca", 0.5229, 0.1769, 0.3068], ["O", 0.7075, 0.8367, 0.198], ["O", 0.7181, 0.5963, 0.3094], ["Ca", 0.9283, 0.0682, 0.0415], ["Ca", 0.4301, 0.6176, 0.9814], ["Ca", 0.6674, 0.9656, 0.0586], ["La", 0.7034, 0.2678, 0.0139], ["La", 0.4919, 0.1653, 0.8193], ["O", 0.2619, 0.0056, 0.0739], ["O", 0.133, 0.2334, 0.7132], ["Ca", 0.2124, 0.1799, 0.0857], ["O", 0.6513, 0.2637, 0.4006], ["O", 0.6173, 0.3844, 0.8635], ["O", 0.8742, 0.197, 0.9005], ["O", 0.9091, 0.1255, 0.4358], ["La", 0.2262, 0.6305, 0.7683], ["O", 0.5706, 0.2842, 0.1545], ["O", 0.3959, 0.2978, 0.7101], ["Ca", 0.3427, 0.7962, 0.3041], ["O", 0.1025, 0.4394, 0.3989], ["Ca", 0.1805, 0.4617, 0.0133], ["Ca", 0.8682, 0.5631, 0.1876], ["O", 0.6393, 0.1816, 0.6747], ["Ca", 0.1045, 0.7713, 0.4344], ["Ca", 0.4664, 0.4603, 0.7572], ["O", 0.0974, 0.498, 0.831], ["O", 0.339, 0.554, 0.6579], ["La", 0.0249, 0.1077, 0.6082], ["O", 0.3344, 0.748, 0.8796], ["Ca", 0.31, 0.8399, 0.0334], ["Ca", 0.8831, 0.8109, 0.1701], ["O", 0.2454, 0.6463, 0.3627], ["O", 0.8468, 0.4801, 0.8171], ["O", 0.6267, 0.0544, 0.214], ["Ca", 0.2306, 0.5259, 0.5102], ["La", 0.9652, 0.3272, 0.1358], ["O", 0.8378, 0.1915, 0.1338], ["O", 0.5471, 0.5228, 0.1045], ["O", 0.6335, 0.1118, 0.9388], ["La", 0.7444, 0.3879, 0.6991], ["Ca", 0.5893, 0.5976, 0.4547], ["La", 0.6702, 0.4096, 0.26], ["Ca", 0.494, 0.8398, 0.8535], ["Ca", 0.1179, 0.5668, 0.2608], ["O", 0.3676, 0.2201, 0.9687], ["O", 0.9213, 0.9788, 0.2158], ["Ca", 0.4259, 0.3653, 0.0722], ["O", 0.1077, 0.2984, 0.9797], ["O", 0.8731, 0.478, 0.5581], ["Ca", 0.2523, 0.3176, 0.8355], ["O", 0.5952, 0.4713, 0.6096], ["O", 0.8217, 0.6742, 0.0446], ["O", 0.0343, 0.9312, 0.5133], ["O", 0.2753, 0.4383, 0.1756], ["O", 0.3816, 0.7024, 0.1417], ["O", 0.9744, 0.6869, 0.2946], ["O", 0.1587, 0.1529, 0.4657], ["Ca", 0.7915, 0.0994, 0.2831], ["Ca", 0.9516, 0.5866, 0.6834], ["Ca", 0.2257, 0.3098, 0.3189], ["La", 0.6018, 0.9035, 0.3396], ["O", 0.0879, 0.2077, 0.2235], ["O", 0.8883, 0.98, 0.6869], ["O", 0.875, 0.4002, 0.2994], ["La", 0.0614, 0.0385, 0.3315], ["O", 0.8738, 0.7437, 0.5589], ["O", 0.4278, 0.1468, 0.4898], ["O", 0.1129, 0.6748, 0.6112], ["O", 0.4913, 0.9022, 0.0279], ["O", 0.4348, 0.9624, 0.2984], ["Ca", 0.8502, 0.9203, 0.5152], ["Ca", 0.7958, 0.7797, 0.8943], ["Ca", 0.6919, 0.5329, 0.9526], ["Ca", 0.9517, 0.5712, 0.9369], ["O", 0.5168, 0.7313, 0.3451], ["O", 0.343, 0.4767, 0.9115], ["O", 0.6052, 0.6995, 0.917], ["O", 0.8228, 0.9472, 0.9591], ["O", 0.5195, 0.4687, 0.3663], ["O", 0.7892, 0.428, 0.0798], ["Ca", 0.2731, 0.2308, 0.5836], ["Ca", 0.7537, 0.1719, 0.5249], ["O", 0.031, 0.5149, 0.1038], ["Ca", 0.545, 0.0472, 0.5872], ["La", 0.4321, 0.0622, 0.1075], ["Ca", 0.8608, 0.6237, 0.4319], ["La", 0.5963, 0.6954, 0.1599], ["La", 0.4959, 0.3393, 0.5144], ["La", 0.7821, 0.084, 0.7994], ["O", 0.8808, 0.2398, 0.6462], ["O", 0.3426, 0.1825, 0.2351]]}, "run_times": ["r²SCAN and HSE06 on the channel's crystal in our DFT code (4 atoms): 11 s on 16 vCPUs (Intel Xeon).", "melt, quench and vibrations of the glass with PET-MAD, 6 runs (101 atoms): 1,682 to 1,901 s each on 4 vCPUs (AMD EPYC).", "r²SCAN relaxation of the glass in our DFT code, 6 runs (101 atoms): 127 to 411 s each on 16 vCPUs (AMD EPYC, Intel Xeon).", "levels of the glass in our DFT code, once with HSE06 and twice with dielectric-dependent PBE0, 6 runs (101 atoms): 355 to 409 s each on 16 vCPUs (AMD EPYC).", "melt and quench of the insulator on the channel with PET-MAD, 10 runs (291 atoms): 1,106 to 3,880 s each on 16 vCPUs (AMD EPYC).", "r²SCAN relaxation of the stack in our DFT code, 10 runs (381 atoms): 609 to 1,574 s each on 16 vCPUs (AMD EPYC, Intel Xeon)."]}